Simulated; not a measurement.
{"formula": "Sb2Se3", "space_group": "Fdd2", "property": "infrared spectrum", "method": {"name": "r²SCAN+rVV10, from the harmonic vibrations at Γ and the Born charges, with the response to a field in r²SCAN", "program": "dft", "known_error": "In our tests of r²SCAN on 200 measured infrared and Raman lines of 41 crystals, half of the frequencies were within 1.6% and nine in ten within 7%, soft ones worst, but no intensity was compared with a measurement."}, "notes": ["By symmetry, the optical modes are 7A2, seen in Raman spectra alone; and 6A1 + 7B1 + 7B2, seen in both Raman and infrared spectra.", "Only a few kinds of bond are examined in naming a mode's motion, so it may also stretch others.", "The lines are at their harmonic, transverse frequencies, and a negative one is imaginary. Stability away from Γ wasn't calculated. Intensities are areas, averaged over directions and for a mole of the formula as it's written. A relative one has the largest as 100, and is null where symmetry forbids the line. Brackets give the direction of the field that is absorbed. Only the main shares of the kinetic energy are given.", "The remaining notes are on the crystal's structure and ground state.", "The ground state's two gaps alone don't show whether spin–orbit coupling has inverted the bands.", "With spin–orbit coupling a gap in r²SCAN+rVV10 is usually too narrow, unless the bands are inverted, so it needn't be nearer the real one than the gap without."], "caution": "Some of these results are doubtful; see the notes after them.", "structure": {"cell": {"a": 12.58, "b": 13.102, "c": 6.902}, "sites": [["Sb", "16b", 0.1213, 0.1967, 0], ["Se", "8a", 0, 0, 0.0743], ["Se", "16b", 0.0502, 0.1352, 0.6148]], "relaxed_in": "r²SCAN+rVV10", "starting_structure": "a calculated one from the Alexandria database"}, "values": {"infrared_active_lines": 20, "strongest_line_cm-1": null, "as_calculated_for_the_unstable_structure": {"strongest_line_cm-1": null, "its_intensity_km_per_mol": null, "total_intensity_km_per_mol": 3758, "highest_polar_longitudinal_frequency_cm-1": 209, "lines": [{"frequency_cm-1": -59, "symmetry": "B2 (∥ b)", "relative_intensity": 100, "raman_active": true, "kinetic_energy": "Sb 65%, Se 35%", "motion": "stretches Sb–Se"}, {"frequency_cm-1": -31, "symmetry": "B1 (∥ a)", "relative_intensity": 64, "raman_active": true, "kinetic_energy": "Se 75%, Sb 25%", "motion": "stretches Sb–Se"}, {"frequency_cm-1": 50, "symmetry": "B1 (∥ a)", "relative_intensity": 0, "raman_active": true, "kinetic_energy": "Sb 72%, Se 28%"}, {"frequency_cm-1": 62, "symmetry": "B2 (∥ b)", "relative_intensity": 4, "raman_active": true, "kinetic_energy": "Se 80%, Sb 20%"}, {"frequency_cm-1": 63, "symmetry": "A2", "relative_intensity": null, "raman_active": true, "kinetic_energy": "Sb 97%"}, {"frequency_cm-1": 66, "symmetry": "A1 (∥ c)", "relative_intensity": 9, "raman_active": true, "kinetic_energy": "Sb 88%"}, {"frequency_cm-1": 67, "symmetry": "B1 (∥ a)", "relative_intensity": 24, "raman_active": true, "kinetic_energy": "Se 64%, Sb 36%", "motion": "stretches Sb–Se"}, {"frequency_cm-1": 72, "symmetry": "B2 (∥ b)", "relative_intensity": 3, "raman_active": true, "kinetic_energy": "Sb 78%, Se 22%"}, {"frequency_cm-1": 86, "symmetry": "A1 (∥ c)", "relative_intensity": 2, "raman_active": true, "kinetic_energy": "Sb 79%, Se 21%"}, {"frequency_cm-1": 88, "symmetry": "A2", "relative_intensity": null, "raman_active": true, "kinetic_energy": "Se 91%"}, {"frequency_cm-1": 101, "symmetry": "A2", "relative_intensity": null, "raman_active": true, "kinetic_energy": "Sb 66%, Se 34%"}, {"frequency_cm-1": 106, "symmetry": "B2 (∥ b)", "relative_intensity": 12, "raman_active": true, "kinetic_energy": "Se 55%, Sb 45%"}, {"frequency_cm-1": 110, "symmetry": "B1 (∥ a)", "relative_intensity": 0, "raman_active": true, "kinetic_energy": "Se 65%, Sb 35%"}, {"frequency_cm-1": 110, "symmetry": "B2 (∥ b)", "relative_intensity": 1, "raman_active": true, "kinetic_energy": "Se 96%"}, {"frequency_cm-1": 121, "symmetry": "A1 (∥ c)", "relative_intensity": 0, "raman_active": true, "kinetic_energy": "Se 95%"}, {"frequency_cm-1": 122, "symmetry": "B1 (∥ a)", "relative_intensity": 4, "raman_active": true, "kinetic_energy": "Se 97%", "motion": "stretches Sb–Se"}, {"frequency_cm-1": 127, "symmetry": "B1 (∥ a)", "relative_intensity": 5, "raman_active": true, "kinetic_energy": "Se 71%, Sb 29%"}, {"frequency_cm-1": 132, "symmetry": "A2", "relative_intensity": null, "raman_active": true, "kinetic_energy": "Se 69%, Sb 31%"}, {"frequency_cm-1": 138, "symmetry": "A2", "relative_intensity": null, "raman_active": true, "kinetic_energy": "Se 96%"}, {"frequency_cm-1": 147, "symmetry": "A1 (∥ c)", "relative_intensity": 2, "raman_active": true, "kinetic_energy": "Se 79%, Sb 21%"}, {"frequency_cm-1": 155, "symmetry": "A1 (∥ c)", "relative_intensity": 9, "raman_active": true, "kinetic_energy": "Se 77%, Sb 23%"}, {"frequency_cm-1": 161, "symmetry": "B2 (∥ b)", "relative_intensity": 6, "raman_active": true, "kinetic_energy": "Se 85%, Sb 15%", "motion": "stretches Sb–Se"}, {"frequency_cm-1": 168, "symmetry": "A2", "relative_intensity": null, "raman_active": true, "kinetic_energy": "Se 54%, Sb 46%", "motion": "stretches Sb–Se"}, {"frequency_cm-1": 181, "symmetry": "B2 (∥ b)", "relative_intensity": 0, "raman_active": true, "kinetic_energy": "Se 78%, Sb 22%"}, {"frequency_cm-1": 200, "symmetry": "A1 (∥ c)", "relative_intensity": 3, "raman_active": true, "kinetic_energy": "Se 65%, Sb 35%", "motion": "stretches Sb–Se"}, {"frequency_cm-1": 203, "symmetry": "A2", "relative_intensity": null, "raman_active": true, "kinetic_energy": "Se 54%, Sb 46%", "motion": "stretches Sb–Se"}, {"frequency_cm-1": 208, "symmetry": "B1 (∥ a)", "relative_intensity": 0, "raman_active": true, "kinetic_energy": "Se 50%, Sb 50%", "motion": "stretches Sb–Se"}]}}, "ground_state": {"method": "r²SCAN+rVV10", "program": "dft", "energy_above_hull_meV_per_atom": 107, "magnetic_order": "none"}, "notes_on_the_results": {"notes": ["The mode at 59i cm⁻¹ would give the strongest line if its frequency were real. No line or strength counts as a value, since the structure is unstable.", "The Born charges, as means over directions and each element's atoms, are 5.36 for Sb and −3.57 for Se. A line's dipole needn't follow from the mean Born charges, since their principal values run from 2.49 to 9.85 for Sb and from −7.94 to −1.15 for Se.", "An imaginary frequency means that in r²SCAN+rVV10 the crystal would distort along that vibration. Moving the atoms along the vibration at 59i cm⁻¹ would lower the space group to Cc.", "Spin–orbit coupling may invert the bands, and these values, which leave it out, could then be far off.", "The remaining notes are on the crystal's structure and ground state.", "The crystal lies 107 meV per atom above another structure of this formula, a measured one (COD 1537807) in space group Pnma, whose strongest bonds, judged by their lengths, form chains.", "In r²SCAN+rVV10, a gap as narrow as this crystal's is often half the real one, or less."]}, "run_times": {"this_property": ["r²SCAN+rVV10 finite-difference Γ-point phonons with their ground state (10 atoms, 160 k-points): 2.6 min on 16 vCPUs (AMD EPYC).", "r²SCAN DFPT permittivity and Born charges with their ground state (10 atoms, 160 k-points, 7×7×7 k-mesh for the density and further k-points of its own for the field's response): 84 s on 16 vCPUs (AMD EPYC).", "Together these used 63 vCPU-minutes."]}}